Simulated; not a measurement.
{"formula": "RbLi2AsS4", "space_group": "I-42m", "property": "refractive index and optical absorption", "method": {"name": "r²SCAN by independent particles, moved to HSE06's gap, without excitons, local fields, phonons or spin–orbit coupling", "program": "dft", "known_error": "In our tests on 54 crystals with direct gaps over 1.2 eV, it missed the refractive index measured below the gap by 3% on average, while Abbe numbers were about a quarter too high, and absorption near the edge was often only half the measured."}, "notes": ["The onsets share the error of HSE06's gap. In our tests on 150 semiconductors to which it gave 1 to 4 eV, HSE06 missed the measured gap by 0.3 eV on average, and was up to about 1 eV too narrow in ionic ones.", "Coordinates of k are in the reciprocal axes of the conventional cell.", "The remaining notes are on the crystal's structure and ground state.", "The gap in r²SCAN is typically 20 to 30% too narrow, by our tests."], "structure": {"cell": {"a": 6.683, "c": 8.443}, "sites": [["Rb", "2a", 0, 0, 0], ["Li", "4d", 0, 0.5, 0.25], ["As", "2b", 0, 0, 0.5], ["S", "8i", 0.1873, 0.1873, 0.3503]], "relaxed_in": "r²SCAN", "starting_structure": "a calculated one from the Alexandria database"}, "values": {"refractive_index_at_long_wavelengths": 2.05, "electronic_permittivity": 4.19, "refractive_index_at_589_nm": 2.12, "refractive_index_at_589_nm_by_polarisation": {"across c": 2.13, "along c": 2.11}, "birefringence_at_long_wavelengths": 0.022, "birefringence_at_589_nm": 0.026, "abbe_number": 19, "onset_of_direct_absorption_at_1_per_μm_eV": 3.73, "onset_above_band_gap_eV": 0.7, "onset_of_direct_absorption_at_10_per_μm_eV": 4.27, "direct_absorption_at_589_nm_per_μm": 0, "efficiency_of_an_ideal_solar_cell_0.5_μm_thick_by_direct_absorption_percent": 0.9}, "ground_state": {"method": "r²SCAN", "program": "dft", "energy_above_hull_meV_per_atom": 3, "magnetic_order": "none"}, "notes_on_the_results": {"notes": ["Every transition is moved up by 0.78 eV, which makes the least direct gap 3.04 eV, as in HSE06. That is also its band gap, to within 0.02 eV.", "The transition across r²SCAN's least direct gap, at the zone-boundary point k = (0, 0, 1), is forbidden or nearly so: its Kane energy 2|p|²/m is under 0.01 eV. The first transition at that point whose mean Kane energy is 1 eV or more lies 2.27 eV higher.", "Direct absorption that is under 1 per μm, but can still matter in a thick piece, begins at the least direct gap of 3.04 eV.", "The polarisations' onsets lie close together: their spread, from where one reaches 1 per μm to where all do, is 0.02 eV.", "Up to 10 eV, the mean ε₂, smoothed by 0.1 eV, has peaks of 3.7 at 4.7 eV, 6.3 at 6.3 eV, 7.4 at 7.5 eV and 6.2 at 9.2 eV.", "Sunlight (AM1.5G) offers 1.7 mA/cm² above the band gap of 3.03 eV, of which a film 500 nm thick on a mirror, with no reflection at its front, absorbs 0.4. With only the radiative loss of a perfect absorber with that gap, a film's efficiency would be 0.9%."]}, "run_times": {"this_property": ["HSE06 single point with band energies (8 atoms, 75 k-points, bands at 6 k-points): 15 s on 16 vCPUs (Intel Xeon).", "r²SCAN single point with independent-particle optics (8 atoms, 5×5×5 k-mesh, 63 bands, k·p interpolation between the k-points): 25 s on 4 vCPUs (AMD EPYC).", "r²SCAN single point with independent-particle optics (8 atoms, 5×5×5 k-mesh, 1 k-point for the optics, 15 empty bands): 10 s on 4 vCPUs (AMD EPYC).", "Together these used 6.3 vCPU-minutes."]}}